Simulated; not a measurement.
{"formula": "La3AgSiS7", "space_group": "P6_3", "property": "point defect", "of": {"defect": "S on Si's site"}, "method": {"name": "r²SCAN supercell at one k-point, searched from several starting structures in PBEsol, corrected for its size, and set against HSE06's band edges", "program": "VASP 6.6.1, with our DFT code for the band edges and the permittivity, and pydefect 0.10.1 for the correction"}, "notes": ["Charges from +2 to −2 were calculated, in a supercell of 48 atoms whose images lie 10.5 Å apart. There, at one mean-value k-point, away from Γ, VASP relaxed 19 defect structures with PBEsol, and then, with r²SCAN, the best at each charge that the defect held. A relaxation stops, often at its first step in the second functional, once it is predicted to gain under 4 meV more in the first or 8 meV in the second, and that gain is counted. One that runs out of steps may have up to 50 meV left. The size correction (after Kumagai and Oba) uses a static permittivity of 14.9 to 15.6 by axis.", "The remaining notes are on the crystal's structure and ground state.", "r²SCAN puts Cu's and Ag's filled d levels too high, so such a compound's gap is typically 0.6 to 1.1 eV too narrow, and can close."], "caution": "Some of these results are doubtful; see the notes after them.", "structure": {"cell": {"a": 10.497, "c": 5.817}, "sites": [["Ag", "2a", 0, 0, 0], ["La", "6c", 0.121, 0.3596, 0.0363], ["Si", "2b", "1/3", "2/3", 0.6251], ["S", "2b", "1/3", "2/3", 0.2638], ["S", "6c", 0.0868, 0.2637, 0.5243], ["S", "6c", 0.1194, 0.5935, 0.7659]], "relaxed_in": "r²SCAN", "starting_structure": "a measured one from the Crystallography Open Database"}, "values": {"host_band_gap_eV": 2.8, "stable_charges": [2, 1, 0, -1, -2], "transition_levels": [{"charges": "+2/+1", "above_valence_band_eV": 0.67, "below_conduction_band_eV": 2.13}, {"charges": "+1/0", "above_valence_band_eV": 1.01, "below_conduction_band_eV": 1.79}, {"charges": "0/-1", "above_valence_band_eV": 1.67, "below_conduction_band_eV": 1.13}, {"charges": "-1/-2", "above_valence_band_eV": 1.81, "below_conduction_band_eV": 0.99}], "formation_energy_with_fermi_level_at_valence_band_top_eV": {"+2": 0.3, "+1": 0.97, "0": 1.98, "-1": 3.64, "-2": 5.45}, "formation_energy_with_fermi_level_in_mid_gap_eV": 1.98, "growth_for_these_energies": {"favours_the_defect": "most", "chemical_potentials_from_elements_at_0_K_eV": {"S": 0.0, "Si": -2.74}, "in_equilibrium_with": ["solid AgS₂ (structure by analogy)", "solid LaS₂ from the Materials Project"]}, "opposite_growth": {"chemical_potentials_from_elements_at_0_K_eV": {"S": -1.39, "Si": 0.0}, "in_equilibrium_with": ["elemental Ag", "elemental Si", "solid La₂S₃ from the Materials Project"], "adds_to_formation_energy_eV": 4.13}, "unpaired_electrons": {"+2": 0, "+1": 1, "0": 0, "-1": 1, "-2": 0}, "capture_of_a_carrier": {"charge_before": -1, "captures": "hole", "zero_phonon_line_eV": 1.67, "relaxation_energy_eV": 0.81, "mean_phonon_energy_meV": 13, "huang_rhys_factor": 60.9, "classical_barrier_to_nonradiative_capture_eV": 0.22, "emission_peak_if_radiative_eV": 0.85, "emission_width_at_300_K_eV": 0.49}}, "ground_state": {"method": "r²SCAN", "program": "our DFT code", "energy_above_hull_meV_per_atom": 0, "magnetic_order": "none"}, "notes_on_the_results": {"notes": ["Aligned by the mean electrostatic potential, HSE06's valence-band top lies 0.38 eV below r²SCAN's, and its conduction-band bottom 0.16 eV above r²SCAN's, whose gap is 2.26 eV with the supercell's settings. Unless it is said below, a deep level stays put while those edges move, so its depth changes by that edge's shift.", "At a charge of +2, it has 4 S at 2.00 to 2.05 Å, where Si had 4 S at 2.10 to 2.14 Å. At a charge of +1, with one unpaired electron and 59% of the atoms' spin on one S, it has 3 S at 2.03 to 2.08 Å, where Si had 4 S at 2.10 to 2.14 Å (of which 1 S is now 2.76 Å away). At a charge of 0, it has 3 S at 2.04 to 2.11 Å, where Si had 4 S at 2.10 to 2.14 Å (of which 1 S is now 2.90 Å away). At a charge of −1, with one unpaired electron and 68% of the atoms' spin on three S, it has 2 S at 2.00 to 2.09 Å, where Si had 4 S at 2.10 to 2.14 Å (of which 2 S are now 3.00 to 3.69 Å away), and lies 1.4 Å off the site, and one S atom has moved 1.0 Å off its site. At a charge of −2, it has 2 S at 2.09 Å, where Si had 4 S at 2.10 to 2.14 Å (of which 2 S are now 2.78 to 3.33 Å away), and lies 1.0 Å off the site.", "At a charge of −1 the defect can capture a hole from the valence-band top, which frees 1.67 eV. The atoms then move, by 10.6 amu^½ Å in mass-weighted distance, and give 0.81 eV to phonons, so the emission peaks at 0.85 eV. Of that relaxation, 0.14 eV is the correction for the cell's size, mostly for the ions' polarisation beyond it. The motion and its forces are only those within the cell. By the forces that set off that motion, the phonons' mean energy is 13 meV, and so the Huang–Rhys factor is 61. That makes the band 0.25 eV wide at half its height in the cold, and 0.49 eV at 300 K. The two states' parabolas cross 0.22 eV up, which is the classical barrier to capture without light. Any error in HSE06's gap passes into these energies. Stiff modes rule the phonons' mean energy, so the Huang–Rhys factor is a lower bound. In our tests in GaN, this method's emission peaks were 0.15 to 0.9 eV too low.", "Much of the conduction-band bottom lies on La, whose 4f levels r²SCAN misplaces, so the defect's levels are less sure than usual.", "With the Fermi level less than 0.07 eV below the conduction-band bottom its energy is below zero, so it would form until it had pushed the Fermi level back.", "The charge −1 is stable by only 0.07 eV, which is within this method's error, so it may not be stable at all. Only the nearest neighbours are listed, so longer bonds may be left out. HSE06 often makes so wide a gap too narrow, by a few tenths of an eV or, in the widest, by over 2 eV, so levels may lie further from one edge or both than is given, and one just inside the true gap may be missed. The edges' error also passes into the formation energies of charged states, and of those with a shallow or localised carrier."], "on_the_method": {"known_error": "This sort of defect wasn't checked systematically, but donors' levels deeper than 0.1 eV were 0.4 eV from measured ones on average, and anion vacancies' 0.6 eV; formation energies were 0.5 eV off for Schottky and Frenkel pairs, nearly all in halides, and a like calculation of neutral oxygen vacancies was 0.8 eV off."}}, "run_times": {"this_property": ["Our DFT code, r²SCAN single point (24 atoms, 36 k-points): 22 s on 4 vCPUs (AMD EPYC).", "Our DFT code, HSE06 single point with band energies (24 atoms, 36 k-points, bands at 2 k-points): 3.0 min on 32 vCPUs (AMD EPYC).", "Our DFT code, r²SCAN single point with band energies (24 atoms, 45 k-points, bands at 4 k-points): 31 s on 4 vCPUs (AMD EPYC).", "Our DFT code, r²SCAN DFPT Γ-point phonons, permittivity and Born charges with their ground state (24 atoms, 45 k-points, further k-points of its own for the field's response): 2.6 min on 16 vCPUs (AMD EPYC).", "pydefect, finite-size charge corrections, 19 runs: 2 to 3 s each on 4 vCPUs (AMD EPYC), summing to 44 s.", "Its runs, timed or not, include those on the perfect crystal, and any on an element, but not those behind its hull of competing phases."]}}